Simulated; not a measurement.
{"formula": "Cs2La2HfS6", "space_group": "C2/m", "property": "Bader charges", "method": {"name": "r²SCAN+rVV10, with Bader's analysis of the density", "program": "our DFT code", "known_error": "In our tests on over 100 crystals, our DFT code's and VASP's mean charges of an element differed by 0.01 e in the median, and by about 0.3 e at most, in perchlorates, where our DFT code's match a calculation with all the electrons."}, "notes": ["A Bader charge is not an oxidation state: in a salt it's usually smaller, and in an alloy it also counts how the atoms share the space.", "Our own script averages the atoms' charges, and gives any maximum of the density on a bond between two like atoms of a non-metal or metalloid to those atoms.", "The values leave out spin–orbit coupling.", "The remaining notes are on the crystal's structure and ground state.", "The gap in r²SCAN+rVV10 is typically 20 to 30% too narrow, by our tests."], "values": {"mean_charges_e": {"Cs": 0.82, "La": 1.92, "Hf": 2.28, "S": -1.29}, "mean_basin_volumes_Å3": {"Cs": 38.0, "La": 21.4, "Hf": 12.6, "S": 33.7}}, "structure": {"cell": {"a": 7.138, "b": 12.196, "c": 8.476, "beta": 106.74}, "sites": [["Cs", "4g", 0, 0.172, 0], ["La", "4h", 0, 0.334, 0.5], ["Hf", "2c", 0, 0, 0.5], ["S", "4i", 0.2361, 0, 0.3207], ["S", "8j", 0.2127, 0.151, 0.6798]], "relaxed_in": "r²SCAN+rVV10", "starting_structure": "a calculated one from the Alexandria database"}, "ground_state": {"method": "r²SCAN+rVV10", "program": "our DFT code", "energy_above_hull_meV_per_atom": 48, "magnetic_order": "none"}, "notes_on_the_results": {"notes": ["The basins leave out 6% of the cell, where the density is under 0.001 electrons per bohr³."]}, "run_times": {"this_property": ["Our DFT code, r²SCAN+rVV10 single point with Bader charges (11 atoms, 108 k-points): 19 s on 16 vCPUs (Intel Xeon)."]}}